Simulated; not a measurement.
{"step": "cyclo[CH2CH2CH2CH2CH]* → cyclo[CH2CH2CH2CHCH]* + H*", "face": "γ-TiAl(110)", "about": "Part of a network of reactions for the thermal atomic layer deposition of TiAl on itself. The slab was cut from the crystal at rev-vdW-DF2's lattice (a = 2.808, c = 4.064 Å), and is 8.4 Å thick, with its lowest 57% of atoms held and Al outermost. Its indices are those of the usual four-atom cell, whose a is √2 times that one. In rev-vdW-DF2 it had the lowest surface energy, by only 1 to 3%, of 8 endings of 5 low-index faces that aren't polar, each in its smallest cell, at chemical potentials midway between those of the film's equilibria with its two neighbouring solids. In rev-vdW-DF2's tests of this slab with Cl, CO and an adatom, a finer k-mesh than the energies' moved an energy of adsorption by up to 0.02 eV (1.3%), a wider cell (where the site was the same) by 0.02 eV (1.4%), and more held layers by 0.09 eV (6.0%), where the percentages are of those energies' mean size. The film is taken to be this form of the crystal, though it may grow in another, or be amorphous. The clean slab has no moment in rev-vdW-DF2, but r²SCAN+rVV10 has a magnetic state that is 5 meV an atom lower, which isn't used.", "method": "Plane-wave PAW DFT in our DFT code. rev-vdW-DF2 made the structures and vibrations, from starts that learned potentials proposed, and r²SCAN+rVV10, optB88-vdW and RPBE are single points on those structures. optB88-vdW is close kin to rev-vdW-DF2, so their agreement shows little, and RPBE has no dispersion, so it binds large fragments too weakly. A star marks what is adsorbed. Each fragment is alone in its cell on a clean face, where a film that grows is crowded and rough. Energies are electronic, with no zero-point energy unless they say so. The slab is Al48Ti36, with its lowest 48 atoms held, in a cell of 1.37 nm² by 27.5 Å, with a dipole correction. Its k-mesh is 2×2 shifted for structures and 3×3 for energies, which are extrapolated from a Gaussian smearing of 0.2 eV. Each energy had a search for lower electronic states. rev-vdW-DF2's also tested for a magnet, and the other methods have spin only where it found one. Wavenumbers are with the slab held still, so by the reduced mass the stretch of a bond to one of its atoms is too low, by up to about half where that atom is much the lighter. Reactants and products are each at their lowest found, and apart, from runs that aren't among those timed here. Atoms count as bonded within 1.22 times the sum of their covalent radii plus 0.1 Å, and hollows of different stacking aren't told apart.", "search": "The learned potential PET-MAD began 18 scans and 40 guesses with the bonds half made, and refined the lowest, which it also tried at 24 other places. Another learned potential climbed from 32 copies of the lowest tops. DFT tried 2 of the lowest paths, and a lower one may exist. Moves between sites and conformers are taken to be faster than the step. One calculator jumped between all these structures, which is the likely cause of any warning on its trajectory's energy.", "known_errors": ["Against 15 barriers of small molecules on Ru, Rh, Ir and NiAl, derived from measurements (three are those of functionals that match molecular beams, one of them RPBE), the mean absolute error was 0.41 eV (46% of the mean size) in rev-vdW-DF2, 0.50 (55%) in r²SCAN+rVV10, 0.35 (39%) in optB88-vdW and 0.16 (18%) in RPBE. On average rev-vdW-DF2 put the 7 from the gas 0.56 eV (77%) too low, the 5 splittings on the surface 0.29 eV (31%) too low and the 3 recombinations 0.28 eV (22%) too high. In rev-vdW-DF2, 29 differences between them of over 0.2 eV (0.87 on average) were 58% off, and 86% had the right sign. So rev-vdW-DF2 missed our pass mark (0.2 eV and 25%, with differences under 50% off and 85% right in sign). RPBE met it. Trends between faces are barely tested. No measured case had a halogen, a precursor or a large ligand, or was on Mo or a silicide.", "A random 162 steps were searched again on PET-MAD alone, about three times as hard and from another seed. In rev-vdW-DF2 its top was over 0.1 eV lower (about 14% of a typical barrier) in 24, and that much higher in 11. Only 10 of the lower ones were converged saddles that lead to the products, and those were at most 0.5 eV lower.", "As a test of the program alone, VASP made r²SCAN+rVV10 single points on the same structures for 1099 steps of smaller fragments without spin. Its barriers differed from our DFT code's by a mean 0.004 eV (0.6% of their mean size), and by at most 0.03."], "outcome": "The top is a saddle that was converged on DFT's forces, with a negative curvature along its mode. DFT relaxations from its two sides gave the structures before and after it. Those could stop at 0.05 eV/Å, so either may be a shelf and no true minimum.", "top_above_the_reactants_eV": {"rev-vdW-DF2": 0.82, "r²SCAN+rVV10": 0.83, "optB88-vdW": 0.88, "RPBE": 0.99, "range": "0.17 eV, 19% of their mean size (0.06 eV without RPBE)"}, "reaction_energy_eV": {"rev-vdW-DF2": -0.14, "r²SCAN+rVV10": -0.19, "optB88-vdW": -0.11, "RPBE": -0.09, "range": "0.10 eV, 75% of their mean size (0.08 eV without RPBE)", "signs": "agree"}, "rates": {"about": "By transition-state theory, at kT/h over the highest in free energy of the top and the two sides, with no tunnelling, diffusion or count of equivalent paths. Where two fragments meet, a constant is per site, and is to be multiplied by both coverages. The adsorbate's atoms vibrate harmonically on a rigid slab, with imaginary modes and those under 50 cm⁻¹ raised to that, which understates the entropy of what is loosely bound.", "°C": [200, 300, 400], "forward": {"rev-vdW-DF2_zero_point_change_to_the_top_eV": -0.17, "rev-vdW-DF2_prefactor_over_the_top_at_300_°C_per_s": "2.7e+12", "log10_rate_constant_per_s": {"rev-vdW-DF2": [5.4, 6.7, 7.6], "r²SCAN+rVV10": [5.3, 6.6, 7.5], "optB88-vdW": [4.8, 6.2, 7.2], "RPBE": [3.6, 5.2, 6.3], "range": [1.8, 1.5, 1.3], "range_without_RPBE": [0.6, 0.5, 0.4]}}, "backward": {"rev-vdW-DF2_zero_point_change_to_the_top_eV": -0.05, "rev-vdW-DF2_prefactor_over_the_top_at_300_°C_per_s": "6.2e+11", "log10_rate_constant_per_s": {"rev-vdW-DF2": [2.0, 3.8, 5.0], "r²SCAN+rVV10": [1.4, 3.2, 4.5], "optB88-vdW": [1.8, 3.5, 4.8], "RPBE": [0.7, 2.7, 4.0], "range": [1.3, 1.1, 1.0], "range_without_RPBE": [0.6, 0.6, 0.5]}}}, "in_rev-vdW-DF2": {"apart": {"cyclo[CH2CH2CH2CH2CH]*": "C to 1 Al", "cyclo[CH2CH2CH2CHCH]*": "no bond to the slab", "H*": "H to 1 Al and 2 Ti"}, "along_the_path": {"before": {"eV_against_the_top_on_the_structures_mesh": -0.8, "parting_C3–H5_Å": 1.11, "bonded": "C to 1 Al"}, "top": {"eV_against_the_top_on_the_structures_mesh": 0.0, "parting_C3–H5_Å": 1.5, "bonded": "C to 1 Al (×2); H to 1 Al"}, "after": {"eV_against_the_top_on_the_structures_mesh": -1.01, "parting_C3–H5_Å": 2.88, "bonded": "H to 1 Al and 2 Ti"}}, "at_the_top": {"bonds_to_the_slab_Å": {"C1–Al(s)": [2.08], "C3–Al(s)": [2.44], "H5–Al(s)": [1.97]}, "own_bonds_Å": {"C1–C3": 1.45, "C3–C6": 1.52, "C6–C9": 1.54, "C1–C12": 1.53, "C9–C12": 1.54}, "bader_charge_e": -0.89, "bader_charges_e": {"C1": -0.49, "C3": -0.11, "C6": 0.03, "C9": 0.03, "C12": 0.05}, "work_function_eV": {"clean": 4.29, "with_it": 3.88}, "largest_move_of_a_slab_atom_Å": 0.54, "wavenumbers_cm-1": "1016i 48 66 85 147 194 220 298 431 559 650 767 807 839 845 891 919 923 999 1020 1048 1095 1099 1157 1192 1211 1239 1253 1263 1296 1330 1401 1424 1446 2866 2907 2912 2936 2958 2995 3015 3027", "structure_Å": "C1 0.00 0.00 2.42; H2 -0.50 0.95 2.65; C3 1.43 0.03 2.14; H4 1.96 0.99 2.09; H5 1.71 -0.23 0.68; C6 2.09 -1.13 2.86; H7 2.91 -1.60 2.29; H8 2.54 -0.71 3.78; C9 0.95 -2.09 3.20; H10 0.82 -2.81 2.37; H11 1.14 -2.68 4.10; C12 -0.30 -1.19 3.33; H13 -0.41 -0.84 4.37; H14 -1.23 -1.73 3.07; Al(s) -0.24 -0.21 0.37"}}, "run_times": ["a search for a fragment's poses with the learned potential PET-MAD (98 atoms): 624 s on 16 vCPUs (AMD EPYC).", "a search for a step's saddles with the learned potential PET-MAD (98 atoms): 1,129 s on 16 vCPUs (AMD EPYC).", "rev-vdW-DF2 search for a saddle and its ends in our DFT code, with the learned potential PET-MAD choosing the steps (98 atoms): 612 s on 16 vCPUs (AMD EPYC).", "rev-vdW-DF2 relaxation of a slab in our DFT code (84 atoms): 24 s on 16 vCPUs (AMD EPYC).", "rev-vdW-DF2 single point on a slab in our DFT code, with a search for lower electronic states, 3 runs (84 to 98 atoms): 22 to 315 s each on 16 vCPUs (AMD EPYC).", "r²SCAN+rVV10 single point on a slab in our DFT code, with a search for lower electronic states, 2 runs (84 to 98 atoms): 122 to 243 s each on 16 vCPUs (AMD EPYC, Intel Xeon).", "optB88-vdW single point on a slab in our DFT code, with a search for lower electronic states, 2 runs (84 to 98 atoms): 37 to 51 s each on 16 vCPUs (AMD EPYC).", "RPBE single point on a slab in our DFT code, with a search for lower electronic states, 2 runs (84 to 98 atoms): 27 to 40 s each on 16 vCPUs (AMD EPYC).", "searches for saddles and their ends with a learned potential, and not DFT (98 atoms): 7 s on one shared H100.", "rev-vdW-DF2 force constants of an adsorbate by finite differences in our DFT code, 3 runs (98 atoms): 439 to 906 s each on 16 vCPUs (AMD EPYC, Intel Xeon)."]}